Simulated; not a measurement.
{"formula": "YAuO2", "space_group": "R-3m", "property": "elastic stiffness", "method": {"name": "r²SCAN, from the stresses under strains of about 1% with the atoms relaxed, at 0 K", "program": "dft", "known_error": "In our tests of r²SCAN on semiconductors and insulators without moments, the bulk modulus was typically 6% from the measured one (167 crystals), and the shear modulus 4%, mostly too high (57)."}, "notes": ["The constants are the independent ones, in Voigt's notation, with x along a and y in the plane of a and b.", "The first three moduli are a polycrystal's, as Hill's means of Reuss's and Voigt's bounds, and they give the sound speeds and the Debye temperature. The hydrostatic bulk modulus is a single crystal's, in the limit of zero pressure. The minimum conductivity is Cahill's estimate of what vibrations alone would carry in the same solid fully disordered, at high temperature, and isn't the crystal's.", "An elastically stable crystal can still have unstable vibrations.", "The values leave out spin–orbit coupling.", "The remaining notes are on the crystal's structure and ground state.", "In our tests on compounds of Rh, Ir, Pd, Pt or Au with oxygen or a halogen, the gap in r²SCAN was typically 30 to 50% narrower than HSE06's, which may itself be too wide.", "With spin–orbit coupling a gap in r²SCAN is usually too narrow, so it needn't be nearer the real one than the gap without."], "caution": "Some of these results are doubtful; see the notes after them.", "structure": {"cell": {"a": 3.556, "c": 18.08}, "sites": [["Y", "3a", 0, 0, 0], ["Au", "3b", 0, 0, 0.5], ["O", "6c", 0, 0, 0.3883]], "relaxed_in": "r²SCAN", "starting_structure": "a calculated one from the Alexandria database"}, "values": {"bulk_modulus_GPa": 125, "shear_modulus_GPa": 28.4, "young_modulus_GPa": 79.1, "poisson_ratio": 0.39, "elastically_stable": true, "elastic_constants_GPa": {"C11": 180, "C12": 67.1, "C13": 97.2, "C33": 289, "C44": 7.9, "C14": 1.0}, "density_g_per_cm3": 8.0, "hydrostatic_bulk_modulus_GPa": 120, "bulk_modulus_bounds_GPa": [120, 130], "shear_modulus_bounds_GPa": [16.5, 40.3], "universal_anisotropy_index": 7.3, "bulk_over_shear_modulus": 4.42, "young_moduli_along_x_y_z_GPa": [139, 139, 212], "linear_compressibilities_along_x_y_z_per_TPa": [3.65, 3.65, 1.0], "longitudinal_sound_speed_km_per_s": 4.52, "transverse_sound_speed_km_per_s": 1.88, "mean_sound_speed_km_per_s": 2.13, "debye_temperature_K": 249, "minimum_lattice_thermal_conductivity_W_per_m_K": 0.71}, "ground_state": {"method": "r²SCAN", "program": "dft", "energy_above_hull_meV_per_atom": 60, "magnetic_order": "none"}, "notes_on_the_results": {"notes": ["The crystal is so anisotropic that its polycrystal's shear modulus, and what follows from that, is only a rough guide."]}, "run_times": {"this_property": ["r²SCAN relaxation in a fixed cell for the elastic constants, 5 runs (4 atoms, 256 k-points): from 6 s (2 steps) to 12 s (3 steps) on 4 vCPUs (AMD EPYC), summing to 49 s."]}}